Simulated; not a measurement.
{"material": "amorphous In₉₂Mg₈ oxide", "nominal_atomic_percent": {"In": 37.4, "Mg": 3.25, "O": 59.35}, "how_its_cells_were_made": "The learned potential PET-MAD-S 1.6 cooled 6 melts of about 102 atoms (starting temperature 3000 to 3400 K) at 67 to 620 K/ps, with its pressure corrected to DFT's, to 45% of their starting temperature, and then to 300 K in a few ps. VASP, in r²SCAN+rVV10 without spin, then relaxed each glass's atoms and volume at 0 K. Springs kept the hot anions from pairing. So fast a quench leaves more disorder than a real glass has, and the composition may really crystallise or unmix.", "cells": 6, "density": {"method": "The volume that VASP's r²SCAN+rVV10 gave after the learned potential's quench.", "known_error": "It was 4% from the measured density (root mean square) in 45 oxide glasses and dense films.", "g_per_cm3": 6.71}, "thermal_conductivity": {"method": "Calculated by the harmonic theory of Allen and Feldman, in r²SCAN+rVV10 without spin, by our plane-wave PAW DFT code. That relaxed each cell's atoms again at its volume, to 0.003 eV/Å, and found its force constants by perturbation theory, at 500 eV and Γ. They were interpolated to 4×4×4 wavevectors, with the long-ranged forces of the Born charges. A mode's diffusivity sums its couplings to the others by the heat flux, and we gave that sum's delta function a Gaussian's standard deviation of 0.99 to 1 meV, which is four spacings of the lower half of the modes. The modes have Bose–Einstein statistics, and the structure is frozen at every temperature. Anharmonicity, the long free paths of sound waves, any electrons' heat and a film's interfaces are left out.", "known_error": "It usually reads low, and it failed its check on films. For about 55 bulk oxide glasses at room temperature, it gave a median 0.8 of the measured value, and 0.65 to 1.1 for eight in ten. About a quarter of those were measured as diffusivities, which we multiplied by our own heat capacities. For 19 oxide and nitride films the median was 0.8 too, but that range was 0.5 to 1.6, and it predicted the changes between one laboratory's films no better than assuming none. In–Zn and In–Ga–Zn oxides read 0.45 to 0.75, and no oxide of Hf or Zr could be checked. Other temperatures are nearly unchecked, and the cold values can be much lower still, as Si₃N₄'s was at 100 K.", "numerical_tests": "In tests on three to fourteen oxide cells each, other k-points, a higher cutoff or HSE06 moved the value at 300 K by under 2%. Twice the atoms moved Al₂O₃'s by 2%, and SiO₂'s by −1 ± 8%. VASP's force constants, with our own sum, agreed within 3% in two cells.", "cautions": ["Some of these results are doubtful; see the notes after them."], "at_300_k_w_per_m_k": 0.806, "its_standard_error_over_the_cells": 0.01, "by_cell_at_300_k_w_per_m_k": {"1": 0.804, "2": 0.845, "3": 0.777, "4": 0.76, "5": 0.795, "6": 0.852}, "thermal_diffusivity_at_300_k_mm2_per_s": 0.322, "by_temperature_w_per_m_k": {"100 K": 0.449, "150 K": 0.593, "200 K": 0.692, "250 K": 0.76, "300 K": 0.806, "400 K": 0.86, "500 K": 0.89, "600 K": 0.907}, "notes_on_the_results": {"cautions": ["In cell 6, the Bragg reflections are near or over our limit for a glass, so there may be some crystalline order."]}}, "minimum_thermal_conductivity": {"method": "Cahill and Pohl's formula, for comparison, with the speeds of sound from Voigt's averages of VASP's r²SCAN+rVV10 elastic constants. For those a learned potential proposed how the ions follow a strain.", "known_error": "For about 75 oxides and nitrides, the value at 300 K was a median 1.0 times the measured one, and 0.7 to 1.6 for eight in ten. Such cells' Young's moduli average about a fifth under the measured ones, so the speeds are probably a tenth low.", "longitudinal_and_transverse_speeds_km_per_s": [5.1, 2.53], "at_300_k_w_per_m_k": 0.91, "at_high_temperature_w_per_m_k": 1.0}, "thermodynamics": {"method": "Our harmonic sums over the same r²SCAN+rVV10 modes of our DFT code, at constant volume.", "known_error": "They weren't checked against measurements. They leave out anharmonicity, expansion, the glass transition and the configurational entropy.", "heat_capacity_j_per_g_k": {"100 K": 0.167, "150 K": 0.244, "200 K": 0.302, "250 K": 0.344, "300 K": 0.373, "400 K": 0.409, "500 K": 0.428, "600 K": 0.44}, "vibrational_entropy_at_300_k_j_per_k_and_mole_of_atoms": 22.2, "zero_point_energy_mev_per_atom": 60.2}, "vibrations": {"method": "Our sums over the same harmonic r²SCAN+rVV10 modes and Allen–Feldman diffusivities of our DFT code, with the cells pooled. A participation ratio is 1 where all atoms share a mode's energy equally.", "known_error": "They weren't checked against measurements. In four cells of various glasses, VASP's wavenumbers agreed within about 5 cm⁻¹ (root mean square). So small a cell describes the lowest band poorly, and overstates a localised mode's participation ratio.", "columns": ["per cent of the modes", "their mean diffusivity in mm²/s", "per cent of the conductivity at 300 K", "their mean participation ratio at Γ", "per cent of the infrared intensity at Γ, by the Born charges of every cell"], "by_wavenumber_per_cm": {"0 to 50": [1.9, 0.85, 6.2, 0.17, 0.4], "50 to 100": [9.5, 0.472, 17.4, 0.28, 1.4], "100 to 150": [12.4, 0.423, 19.8, 0.3, 2.3], "150 to 200": [9.8, 0.386, 14.0, 0.35, 3.7], "200 to 250": [8.1, 0.252, 7.3, 0.35, 7.2], "250 to 300": [7.0, 0.193, 4.6, 0.3, 9.7], "300 to 350": [7.7, 0.226, 5.6, 0.28, 12.8], "350 to 400": [7.4, 0.26, 5.8, 0.28, 15.9], "400 to 450": [7.2, 0.286, 5.7, 0.29, 17.8], "450 to 500": [7.0, 0.271, 4.9, 0.29, 12.2], "500 to 550": [6.9, 0.244, 4.0, 0.28, 6.7], "550 to 600": [6.3, 0.21, 2.9, 0.24, 4.8], "600 to 650": [5.5, 0.154, 1.6, 0.17, 3.3], "650 to 700": [2.9, 0.068, 0.3, 0.07, 1.5], "700 to 750": [0.4, 0.016, 0.0, 0.04, 0.3], "750 to 800": [0.1, 0.003, 0.0, 0.01, 0.1]}}, "dielectric_response": {"method": "Perturbation theory in r²SCAN+rVV10 by our DFT code, on a shifted 2×2×2 mesh, with the ions' part from the harmonic modes at Γ. One soft mode can dominate that part in a cell, so these are medians over every cell.", "known_error": "These weren't themselves checked against measurements. In 356 oxide cells both constants were a median 2% above those of a method in VASP, whose static constant erred by about 25% against measured oxides. That one was 1.6 to 1.8 times too high for five of nine films with much La or Zr, and only 0.4 to 0.6 of the four highest measured constants, those of Nb₂O₅, SrTa₂O₆, LaLuO₃ and a bismuth borate.", "electronic_dielectric_constant": 4.49, "static_dielectric_constant": 17.1, "mean_born_charges_e": {"In": 3.24, "Mg": 2.09, "O": -2.16}}, "notes_on_the_results": {"remarks": ["2 of the 6 melts showed Bragg peaks at first, and ended amorphous only when cooled again, faster."]}, "run_times": ["r²SCAN+rVV10 relaxation, perturbation theory with a field and Allen–Feldman sums in our DFT code, 6 runs (101 to 103 atoms): 593 to 875 s each on 16 vCPUs (AMD EPYC)."]}